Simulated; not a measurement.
{"formula": "Cs3LiCe2Te6", "space_group": "C2/m", "property": "relaxed structure and formation energy", "method": {"name": "r²SCAN+rVV10", "program": "dft", "known_error": "On compounds with a large volume per atom in our tests, it missed measured formation enthalpies by 0.06 eV per atom and volumes by 1.7% on average. Its competing phases and elements may have used any of our builds. Put on one zero, their energies agreed within 0.13 meV per atom in nine of ten, but about one magnetic run in fifty ended in another state."}, "notes": ["A learned potential took the relaxation's first steps, and DFT finished it. No distortion of lower symmetry was looked for, except any that an order of spins or orbitals brings, so the crystal may be unstable against one.", "The values with spin–orbit coupling rest on a further run, with no atom moved. All the others leave it out.", "The hull is built from a list of measured and predicted phases of these elements, in the same method. Most of those were relaxed by a learned potential and then loosely by DFT, which in a few left the potential's cell as it was.", "A label such as Cs1 counts that element's sites, in the structure's order.", "The formation energy is relative to bcc Cs, bcc Li, fcc Ce and trigonal Te.", "Our list of phases has no other structure of this formula, so none was compared.", "r²SCAN leaves the 4f electron of trivalent Ce at the Fermi level, which can make an insulator a metal. A partly filled 4f shell has several states in r²SCAN, and a calculation can end in one that is up to 0.1 eV per atom above the lowest.", "Without spin–orbit coupling, a narrow gap in r²SCAN+rVV10 of a compound of Sb, Te, Hg or Tl can be too wide as well as too narrow.", "With spin–orbit coupling a gap in r²SCAN+rVV10 is usually too narrow, so it needn't be nearer the real one than the gap without."], "caution": "Some of these results are doubtful; see the notes after them.", "structure": {"cell": {"a": 7.911, "b": 13.715, "c": 9.153, "beta": 106.57}, "sites": [["Cs", "2a", 0, 0, 0], ["Cs", "4g", 0, 0.34, 0], ["Li", "2d", 0, 0.5, 0.5], ["Ce", "4h", 0, 0.1672, 0.5], ["Te", "4i", 0.2216, 0, 0.6858], ["Te", "8j", 0.235, 0.3284, 0.6911]], "relaxed_in": "r²SCAN+rVV10", "before_relaxation": {"source": "a calculated one from the Alexandria database", "space_group": "C2/m", "cell": {"a": 8.031, "b": 13.917, "c": 9.205, "beta": 106.75}, "sites": [["Cs", "2a", 0, 0, 0], ["Cs", "4g", 0, 0.3389, 0], ["Li", "2d", 0, 0.5, 0.5], ["Ce", "4h", 0, 0.1672, 0.5], ["Te", "4i", 0.2196, 0, 0.6842], ["Te", "8j", 0.2347, 0.3279, 0.6883]]}}, "values": {"formation_energy_eV_per_atom": -1.37, "energy_above_hull_meV_per_atom": 89, "cohesive_energy_eV_per_atom": 3.68, "band_gap_eV": 0.85, "gap_is_direct": false, "least_direct_gap_eV": 0.86, "density_g_per_cm3": 5.06, "volume_Å3_per_atom": 39.67, "magnetic_order": "none", "formation_energy_with_spin_orbit_eV_per_atom": -1.375, "band_gap_with_spin_orbit_eV": 0.69, "least_direct_gap_with_spin_orbit_eV": 0.69, "dimensions_of_bonding": 3, "is_polar": false, "nearest_neighbours_Å": {"Ce–Te": 3.09, "Li–Te": 3.14, "Cs–Te": 3.77}, "neighbours": {"Cs1": "6 Te (2 at 3.77 and 4 at 3.81 Å)", "Cs2": "6 Te (2 at 3.78, 2 at 3.79 and 2 at 3.80 Å)", "Li": "6 Te (2 at 3.14 and 4 at 3.19 Å) [LiTe₆ octahedron, angles 85 to 95°]", "Ce": "6 Te at 3.09 Å [CeTe₆ octahedron, angles 84 to 94°]", "Te1": "2 Ce at 3.09 Å, 1 Li at 3.14 Å and 3 Cs (1 at 3.77 and 2 at 3.78 Å)", "Te2": "2 Ce at 3.09 Å, 1 Li at 3.19 Å and 3 Cs (1 at 3.79, 1 at 3.80 and 1 at 3.81 Å)"}, "lowest_mixture_of_other_formulas": [{"formula": "CsCeTe2", "space_group": "R-3m", "share_of_atoms": 0.667, "formation_energy_eV_per_atom": -1.679, "structure_is_by_analogy": true}, {"formula": "Cs2Te3", "space_group": "Cmc2_1", "share_of_atoms": 0.208, "formation_energy_eV_per_atom": -0.924, "structure_is_from": "the Materials Project"}, {"formula": "Li2Te", "space_group": "Fm-3m", "share_of_atoms": 0.125, "formation_energy_eV_per_atom": -1.178, "structure_is_from": "the Materials Project"}], "energy_above_that_mixture_meV_per_atom": 89}, "notes_on_the_results": {"notes": ["Through its 6 Te, Li shares edges with 6 Ce. Through its 6 Te, Ce shares edges with 3 Li and 3 Ce. That count leaves out Cs.", "No moments survive from a start with parallel spins.", "The band gap is indirect, from a point near k = (0.4, 0.4, −0.18) to the zone-boundary point k = (0, 0, 0.5). The least direct gap lies at a point near k = (0.4, 0.4, −0.18). Here k is in the reciprocal axes of the conventional cell.", "Its Ce comes out tetravalent, with no moment, which is doubtful in a compound without N, O, F or Cl: in our tests Ce was trivalent in all 30 such compounds that had a gap and a measured structure, though most of their formulas ask for that. So the real crystal, if it exists, may have moments on Ce, and then a narrower gap or none, whatever the method's usual error."]}, "run_times": {"relaxation_and_ground_state": ["The learned potential PET-MAD, first guess at the structure, which DFT may not use (12 atoms): 15 s on 4 vCPUs (AMD EPYC).", "r²SCAN+rVV10 single point, 2 runs (12 atoms): 24 s (30 k-points) and 39 s (3×3×3 k-mesh, spin-polarised) on 4 vCPUs (Intel Xeon).", "r²SCAN+rVV10 single point (12 atoms, 128 k-points): 23 s on 16 vCPUs (Intel Xeon).", "r²SCAN+rVV10 relaxation, 2 runs (12 atoms): 23 s (100 k-points, 2 steps) and 26 s (45 k-points, 6 steps) on 16 vCPUs (Intel Xeon).", "r²SCAN+rVV10 single point with band energies, 3 runs (12 atoms, 48 k-points): from 17 s (bands at 98 k-points) to 27 s (bands at 79 k-points) on 16 vCPUs (Intel Xeon), summing to 62 s.", "r²SCAN+rVV10+SOC single point with band energies, 2 runs (12 atoms, 30 k-points): 22 s (bands at 11 k-points) and 62 s (with a search for the band edges over many further k-points) on 16 vCPUs (Intel Xeon).", "Together these used 63 vCPU-minutes."]}}